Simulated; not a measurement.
{"formula": "Y3Ge2", "space_group": "P4/mbm", "property": "a calculation that gave no result", "of": {"calculation": "magnetocrystalline anisotropy", "settings": {"functional": "r2SCAN", "self-consistent": false}}, "method": {"name": "magnetocrystalline anisotropy, for the crystal as relaxed in r²SCAN", "program": "dft"}, "caution": "The crystal's structure or ground state is in some doubt; see the notes after the results.", "structure": {"cell": {"a": 7.587, "c": 4.255}, "sites": [["Y", "2a", 0, 0, 0], ["Y", "4h", 0.1726, 0.6726, 0.5], ["Ge", "4g", 0.376, 0.876, 0]], "relaxed_in": "r²SCAN", "starting_structure": "a calculated one from the Alexandria database"}, "ground_state": {"method": "r²SCAN", "program": "dft", "energy_above_hull_meV_per_atom": 80, "magnetic_order": "ferromagnetic", "kind_of_order_is_decided_in_this_method": false}, "notes_on_the_results": {"notes": ["The anisotropy is not settled, since the spins' response to spin–orbit coupling could not be solved.", "The remaining notes are on the crystal's structure and ground state.", "The magnetic order is undecided, since a rougher run with opposed spins, which are slight within the atomic spheres, ended near or below parallel spins and wasn't followed up. DFT often gives a metal weak moments that the real one lacks, so this one's may not be real."]}, "run_times": {"this_calculation": ["r²SCAN single point with force-theorem magnetic anisotropy, stopped by an error (10 atoms, 225 k-points, spin-polarised): 32 s on 16 vCPUs (AMD EPYC)."]}}